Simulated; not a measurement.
{"property": "formation energy and charge levels of a defect in a 2D semiconductor or insulator", "host": "monolayer MoS₂ (2H) under 4% biaxial tension", "formula": "MoS2", "defect": "Sb on a site of S", "symbol": "Sb_S", "series": ["Atoms on a site of S, in monolayer MoS₂ under 4% biaxial tension, with what is put in changing", "Sb_S in monolayer MoS₂, with the biaxial strain changing"], "method": "Plane-wave PAW DFT in our DFT code, on a free-standing monolayer that repeats only in its plane, with no symmetry and no vibrations. r²SCAN+rVV10 made 55 rough relaxations in a cell of 48 sites at one k-point, from different sites, remade bonds, random moves and net spins, and from the lowest neutral shapes among 120 relaxations in a learned potential. The search had no starts from the learned potential PET-MAD. In 3,051 other cases its starts gave a neutral form over 0.1 eV (4% of a typical gap) below the other first starts' in 1.0%, and such a form of another defect in 2.4%. That test covered only neutral states. r²SCAN+rVV10 relaxed the lowest few at each charge in the main cell of 108 sites at Γ, and HSE06, which has no dispersion here, relaxed the lowest few of those, and each charge's shape at the next. r²SCAN+rVV10 also tried HSE06's lowest. rev-vdW-DF2 relaxed only r²SCAN+rVV10's lowest, or failing that HSE06's. Each of these three functionals has its own lattice, which is strained and held. Forces were brought under 0.025 eV/Å. The charges from −2 to +2 were tried. The screened hybrid is a single point on HSE06's structure. It is r²SCAN with a share of exact exchange that follows the sheet's calculated screening, from 5% at short range to 100% at long range. Spin–orbit coupling is only in the values that name it, which are single points with any moment along the normal. Each listed charge's lowest state in the main cell was tested by our DFT code's search for lower electronic states. A charged cell is corrected to a lone defect by our own form of the dielectric-slab correction (after Komsa and others, Phys. Rev. X 4, 031044), with r²SCAN+rVV10's static polarisabilities and the far atoms' potentials.", "lab_check_and_known_error": "This kind missed its lab check for levels, sites and ionisation energies, and passed it for the type of doping. The levels were measured by tunnelling in Mo and W dichalcogenides on substrates, while these sheets are free, and are themselves uncertain by 0.1 to 0.35 eV. With spin–orbit shifts added, HSE06's one-electron levels missed 21 measured depths by 0.30 eV on average (14% of the gap, against a mark of 10%), mostly by being shallower, and ordered 87% of clearly different pairs rightly. Its charge transition levels missed 12 by 0.29 eV (15%), the screened hybrid's by 0.27 (14%), and both ordered only 55% rightly. HSE06 had the measured type of doping in 24 of 26 cases, and the site, shape or spin in 10 of 14, some of them measured on thicker crystals, and two hosts' ionisation energies missed by 3% on average. Before doubtful measurements were set aside those were 25 of 29, 10 of 15 and, for three hosts, 6%. No formation energy was checked against a measurement. In r²SCAN+rVV10, and mostly in Mo and W dichalcogenides, a cell about twice as large moved formation energies and levels by 0.02 eV on average (under 1% of the mean energy or gap), though a shallow carrier's can move by 0.2. In that functional VASP repeated 49 formation energies to 0.02 eV on average (0.7% of their mean size), and 99 levels to under 0.01 eV (0.3% of the gap). In 59 cases from across this kind, a search with three times the starts found an HSE06 state that was over 0.1 eV lower (4% of a typical gap) at 10 of 195 charges, by up to 0.85 eV, though at none in a Mo or W dichalcogenide.", "definitions": "A defect counts as named while its guests stay near their sites and no other atom leaves its own by most of a bond. Other defects of the same atoms, such as swaps, weren't searched in full. Charge transition levels are thermodynamic, between the lowest shapes and spins found at each charge, and include the weakly screened energy of charging a sheet in vacuum. Of the band gaps, only the screened hybrid's and G₀W₀'s have that energy too, so a level just beyond another method's edge (a negative depth) can be inside a free sheet's gap. The screened hybrid's depths can be a few tenths of an eV too large, as its gap is mostly wider than G₀W₀'s and lacks spin–orbit coupling. A substrate or a dielectric would narrow the gap, and make donors and acceptors shallower. A carrier spreads over the cell if its mean weight on the outer half of the atoms is over 60% of that on all. A charge that is only such a carrier isn't counted, and a method that doesn't hold a charge has no value for its levels. A defect that is positive at mid-gap acts as a donor, and one that is negative as an acceptor, while a neutral one may still be a deep trap. There two charges are given where a level lies within 0.1 eV, and a neutral defect's spread carrier counts as given up. The screening length is 2π times the in-plane polarisability. One-electron levels are Kohn–Sham eigenvalues above that method's valence band, aligned by the far atoms with no charge correction. They're among the ten bands on either side of the last filled one, less those that spread over the cell. Without spin or spin–orbit coupling each holds two electrons. HSE06's solid reservoirs have r²SCAN+rVV10's cells, which are scaled to its own minimum unless they hold layers, chains or molecules. In a limit that is rich in one of the host's elements, the monolayer sets the other's, and no further compound is considered. A method in which the monolayer is unstable against its elements has no such limits. Heights count from the bent sheet, and nearest atoms are in Å from the defect's middle, with z along the normal. Moments are Hirshfeld's. A small v is a vacancy.", "notes": ["At the charge +2, r²SCAN+rVV10 didn't hold a further hole at the defect.", "At the charge +1, r²SCAN+rVV10 didn't hold a further hole at the defect.", "At the charge -2, r²SCAN+rVV10 didn't hold a further electron at the defect."], "host_values": {"lattice_constants_Å": {"HSE06": [3.276], "r²SCAN+rVV10": [3.299], "rev-vdW-DF2": [3.297]}, "bonds_in_HSE06_Å": {"Mo–S": [2.42]}, "band_gap_eV": {"HSE06": 1.29, "screened hybrid": 1.76, "r²SCAN+rVV10": 0.88, "rev-vdW-DF2": 0.9, "r²SCAN+rVV10 with spin–orbit coupling": 0.88}, "valence_band_from_the_vacuum_eV": {"HSE06": -6.16, "screened hybrid": -6.36, "r²SCAN+rVV10": -5.9, "rev-vdW-DF2": -5.94, "r²SCAN+rVV10 with spin–orbit coupling": -5.9}, "static_screening_length_in_r²SCAN+rVV10_Å": 46.4, "formation_energy_eV_per_formula_unit": {"HSE06": -2.77, "r²SCAN+rVV10": -2.63, "rev-vdW-DF2": -2.54}}, "formation_energy_when_neutral_eV": {"caution": "Some of these results are doubtful; see the notes after them.", "from solid Sb (R-3m) and α-S": {"HSE06": 2.24, "r²SCAN+rVV10": 2.14, "rev-vdW-DF2": 2.09}, "on the two limits": "They are lower bounds, since a guest's own compounds with the host's elements may form first, which can raise them by several eV.", "Mo-rich, with Sb from solid Sb (R-3m)": {"HSE06": 0.85, "r²SCAN+rVV10": 0.82, "rev-vdW-DF2": 0.82}, "S-rich, with Sb from solid Sb (R-3m)": {"HSE06": 2.24, "r²SCAN+rVV10": 2.14, "rev-vdW-DF2": 2.09}, "notes_on_the_results": {"caution": ["In r²SCAN+rVV10 and rev-vdW-DF2 a carrier spreads over the cell, unlike in HSE06."]}}, "charge_with_the_Fermi_level_at_mid_gap": {"HSE06": "-1", "screened hybrid": "-1", "r²SCAN+rVV10": "-1", "rev-vdW-DF2": "-1"}, "charges_stable_within_the_gap": {"HSE06": [0, -1], "screened hybrid": [0, -1]}, "charge_transition_levels": [{"transition": "(0/-1)", "caution": "Some of these results are doubtful; see the notes after them.", "from_the_vacuum_eV": {"HSE06": -5.69, "screened hybrid": -5.64, "r²SCAN+rVV10": -5.51, "rev-vdW-DF2": -5.55, "r²SCAN+rVV10 with spin–orbit coupling": -5.5}, "above_the_valence_band_eV": {"HSE06": 0.46, "screened hybrid": 0.72, "r²SCAN+rVV10": 0.4, "rev-vdW-DF2": 0.39, "r²SCAN+rVV10 with spin–orbit coupling": 0.4}, "below_the_conduction_band_eV": {"HSE06": 0.82, "screened hybrid": 1.04, "r²SCAN+rVV10": 0.48, "rev-vdW-DF2": 0.52, "r²SCAN+rVV10 with spin–orbit coupling": 0.48}, "notes_on_the_results": {"caution": ["In r²SCAN+rVV10, rev-vdW-DF2 and r²SCAN+rVV10 with spin–orbit coupling a carrier spreads over the cell, unlike in HSE06."]}}], "agreement_of_the_methods": "HSE06, r²SCAN+rVV10 and rev-vdW-DF2 agree on the sign of the formation energy from the elements, and span 0.15 eV, or 7% of the largest. HSE06, screened hybrid, r²SCAN+rVV10 and rev-vdW-DF2 agree on its charge at mid-gap. From the vacuum, the 4 functionals' (0/-1) levels span 0.18 eV, or 14% of HSE06's gap.", "states": [{"charge": 0, "method": "HSE06", "net_spin_μB": 1, "structure": "One Sb lies 0.43 Å outwards from a site of S, with 3 Mo at 2.76 Å.", "largest_moments_μB": ["Mo 0.09", "Mo 0.09", "Mo 0.09", "Mo 0.06", "Mo 0.06", "Mo 0.05"], "Bader_charges_e": ["Sb +0.14"], "one_electron_levels_in_the_gap_eV": {"HSE06": ["0.23: down, empty, 61% on Mo, 38% on S"], "r²SCAN+rVV10 with spin–orbit coupling": []}, "nearest_atoms": ["Sb 0.00 0.00 1.95", "Mo 1.70 0.98 0.00", "Mo 0.00 -1.96 0.00", "Mo -1.69 0.98 0.00", "S 0.00 0.00 -1.40", "S 1.65 -2.86 1.51", "S 3.31 0.00 1.51", "S -1.65 2.86 1.51", "S 1.65 2.86 1.51", "S -3.30 0.00 1.51", "S -1.65 -2.86 1.51"]}, {"charge": -1, "method": "HSE06", "net_spin_μB": 0, "structure": "One Sb lies 0.44 Å outwards from a site of S, with 3 Mo at 2.76 Å.", "Bader_charges_e": ["Sb +0.10"], "one_electron_levels_in_the_gap_eV": {"HSE06": [], "r²SCAN+rVV10 with spin–orbit coupling": []}, "charge_correction_eV": 0.69, "nearest_atoms": ["Sb 0.00 0.00 1.96", "Mo -1.69 0.98 0.01", "Mo 0.00 -1.95 0.01", "Mo 1.69 0.98 0.01", "S 0.00 0.00 -1.41", "S -1.65 2.86 1.52", "S 1.65 2.86 1.52", "S -3.30 0.00 1.52", "S -1.65 -2.86 1.52", "S 1.65 -2.86 1.52", "S 3.30 0.00 1.52"]}], "run_times": ["r²SCAN+rVV10 single point in our DFT code (48 atoms): 20 s on 4 vCPUs (AMD EPYC).", "r²SCAN+rVV10 rough relaxations of the search, up to eight in turn, in our DFT code, 13 runs (48 atoms): 22 to 1,365 s each on 4 vCPUs (AMD EPYC 9755).", "relaxations with a learned potential, and not DFT (48 atoms): 2 s on one shared H100.", "r²SCAN+rVV10 single point in our DFT code, 4 runs (108 atoms): 23 to 104 s each on 16 vCPUs (AMD EPYC, AMD EPYC 9755).", "r²SCAN+rVV10 relaxation in our DFT code, 10 runs (108 atoms): 67 to 310 s each on 16 vCPUs (AMD EPYC 9755, Intel Xeon 6975P-C, Intel Xeon Platinum 8259CL, Intel Xeon Platinum 8488C).", "HSE06 single point in our DFT code (108 atoms): 11 s on one H200.", "HSE06 relaxation in our DFT code, 2 runs (108 atoms): 14 to 17 s each on one H100.", "HSE06 search for a lower electronic state in our DFT code, 2 runs (108 atoms): 40 to 43 s each on one H100.", "r²SCAN+rVV10 search for a lower electronic state in our DFT code, 2 runs (108 atoms): 324 to 353 s each on 16 vCPUs (AMD EPYC 9755, Intel Xeon 6975P-C).", "screened hybrid single point in our DFT code (108 atoms): 22 s on one H200.", "screened hybrid single point with a search for a lower electronic state in our DFT code, 2 runs (108 atoms): 33 to 79 s each on one H100.", "rev-vdW-DF2 single point in our DFT code (108 atoms): 31 s on 16 vCPUs (AMD EPYC).", "rev-vdW-DF2 relaxation with a search for a lower electronic state in our DFT code, 2 runs (108 atoms): 73 to 297 s each on 16 vCPUs (AMD EPYC 9755, Intel Xeon 6975P-C).", "r²SCAN+rVV10 spin–orbit single point in our DFT code (108 atoms): 16 s on one H200.", "r²SCAN+rVV10 spin–orbit single point with a search for a lower electronic state in our DFT code, 2 runs (108 atoms): 28 to 49 s each on one H100."]}